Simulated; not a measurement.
{"formula": "Mg2In2Bi3", "space_group": "P-1", "property": "plasma frequency and Fermi velocity", "method": {"name": "r²SCAN+rVV10", "program": "The DFT code and BoltzTraP2 26.3.1", "known_error": "In our tests on 28 metals, its plasma frequencies missed the measured ones by 13% in the median and were mostly too high, most of all in the magnets Fe and FeSn, at 1.7 and 2.6 times the measured."}, "notes": ["BoltzTraP2 interpolated the bands from 12794 irreducible k-points. The sums over the Fermi surface are at 300 K, without spin–orbit coupling. The plasma frequency is Drude's, unscreened. All electrons are taken to have one mean free path λ, which isn't calculated. Correlations that make electrons heavier are left out."], "values": {"plasma_frequency_eV": 4.04, "rms_fermi_velocity_1e5_m_per_s": 8.25, "resistivity_times_mean_free_path_1e-16_ohm_m2": 26.8, "lowest_plasma_frequency_eV": 2.19, "highest_plasma_frequency_eV": 5.31, "resistivity_times_mean_free_path_along_best_axis_1e-16_ohm_m2": 16.4, "resistivity_times_mean_free_path_along_worst_axis_1e-16_ohm_m2": 73.1}, "structure": {"cell": {"a": 4.682, "b": 6.719, "c": 6.858, "alpha": 96.52, "beta": 106.7, "gamma": 95.13}, "sites": [["Mg", "2i", 0.3741, 0.0465, 0.7174], ["In", "2i", 0.4659, 0.408, 0.181], ["Bi", "1a", 0, 0, 0], ["Bi", "2i", 0.1358, 0.6961, 0.387]], "relaxed_in": "r²SCAN+rVV10", "starting_structure": "a calculated one from the Alexandria database"}, "ground_state": {"method": "r²SCAN+rVV10", "program": "dft", "energy_above_hull_meV_per_atom": 88, "magnetic_order": "none"}, "notes_on_the_results": {"notes": ["The plasma frequency is 5.31 eV at 18° from [11−1], 3.98 at 20° from [101] and 2.19 at 9° from [1−1−1], with a root mean square of 4.04. On their own k-mesh, these sums have 0.27 states per eV and atom at the Fermi level.", "The resistivity times λ is 16.4 × 10⁻¹⁶ Ω m² at 17° from [110], 26.9 at 14° from [101] and 73.1 at 7° from [1−1−1], with a harmonic mean of 26.8."]}, "run_times": {"this_property": ["r²SCAN+rVV10 single point with band energies, 14 runs (7 atoms, 264 k-points): from 10 s (bands at 182 k-points) to 47 s (bands at 2,559 k-points) on 16 vCPUs (AMD EPYC), summing to 6.6 min.", "BoltzTraP2, band interpolation and Boltzmann transport, 3 runs (7 atoms, 4 bands): from 7 s (182 irreducible k-points) to 15 s (1,562 irreducible k-points) on 4 vCPUs (AMD EPYC), summing to 30 s.", "BoltzTraP2, band interpolation and Boltzmann transport, 2 runs (7 atoms, 4 bands): 2.1 min (4,684 irreducible k-points) and 8.7 min (12,794 irreducible k-points) on 32 vCPUs.", "Together these used 7.6 vCPU-hours."]}}